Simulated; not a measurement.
{"material": "Fm-3m LaH₂(110) on Cmmm BiTi₈O₇(010)", "family": "joints between two conductors", "design": {"substrate": "BiTi8O7", "film": "LaH2", "fit": 1}, "method": "One abrupt interface between two stoichiometric slabs in vacuum, at 0 K, with the film strained to the substrate. Indices are on the axes of each space group's standard setting. Each crystal was relaxed beforehand in r²SCAN+rVV10 in VASP. The learned potential PET-MAD ranked its faces and endings, and with D3 chose the arrangement, and but for magnetic metals and some other magnets set the film's thinning and inner displacements and each slab's far face, which DFT holds as they are. r²SCAN+rVV10 in our DFT code (PAW, 480 eV, dipole correction) relaxed up to 6 Å on each side of the interface, and the same atoms of each slab alone, for up to three pairs of endings. The values are those of the pair with the highest work of separation less the cost of its two cuts, which is the potential's less what the bare slabs gain in DFT.", "check_against_measurements": {"summary": "The works were compared with published values for 30 pairs. The 6 pairs of solid elements, whose values rest on estimated surface energies, were 0.27 J/m² off (root mean square), but the 24 of a metal on a carbide, nitride or boride, mostly measured as liquid drops and then raised by 28% (the median by which the solid metals' calculated surface energies exceed their liquids' measured surface tensions), were 1.3 J/m² too high on average, and their differences hardly beat predicting none (1.15 against 1.26 J/m²). The work functions of 41 faces, nearly all of elements, were 0.31 eV off, and 0.11 eV too low on average. Works between other compounds, and the distance, are unchecked. About a fifth of the library was added after this comparison: most of its magnets, ordered alloys and semimetals, every crystal of over 24 atoms, and those with Pr, Nd or a noble gas.", "properties": {"work of separation": {"bar": "missed, with an error in a change of 1.18 J/m², against a bar of 0.45 and 1.44 for predicting no change", "least_change_taken_as_resolved": "1.45 J/m²"}, "contact potential": {"bar": "missed, with an error in a change of 0.41 eV, against a bar of 0.30 and 0.82 for predicting no change", "least_change_taken_as_resolved": "0.45 eV"}}}, "warnings": ["Nothing tests how far the two crystals would react in time, or whether this interface could be grown. Other faces, endings or oxygen contents can give very different values."], "caution": "Some of these results are doubtful; see the notes after them.", "substrate": {"formula": "BiTi8O7", "space_group": "Cmmm", "lattice_lengths_A": [7.797, 16.784, 3.012], "face": "(010)", "cells_in_the_ending": 1, "outer_planes_before_relaxing": "BiTi₂O, O₂ at 2.0 Å, Ti₂O at 2.9 Å", "on_the_relaxed_bare_face": "each element's outermost atom lies at a depth of 0.0 Å for Bi, 0.2 Å for O and 0.5 Å for Ti", "bare_work_function_eV": 3.16}, "film": {"formula": "LaH2", "space_group": "Fm-3m", "lattice_lengths_A": [5.651, 5.651, 5.651], "face": "(110)", "cells_in_the_ending": 1, "outer_planes_before_relaxing": "LaH₂, LaH₂ at 2.0 Å", "on_the_relaxed_bare_face": "each element's outermost atom lies at a depth of 0.0 Å for H and 0.1 Å for La", "note": "The lattice lengths are the unstrained crystal's, and the bare levels the strained film's.", "bare_work_function_eV": 1.79}, "fit": "4 cells of LaH₂(110) on 4 of BiTi₈O₇(010), with [1-10] along [101], in 93.9 Å² and 200 atoms; the film is strained by +4.7% and −0.7% in the plane and −0.3% along its normal", "values": {"work_of_separation_J_per_m2": 1.2, "shortest_distance_across_A": 1.94, "contact_potential_eV": -1.37}, "standard_errors": {"work_of_separation_J_per_m2": 0.02, "contact_potential_eV": 0.51, "shortest_distance_across_A": 0.23}, "definitions": {"work_of_separation_J_per_m2": "The energy to part the interface into two relaxed slabs, with the film still strained.", "shortest_distance_across_A": "The shortest distance between an atom of the substrate and one of the film.", "contact_potential_eV": "The film's work function less the substrate's, on the bare faces that join.", "standard_errors": "Rough allowances for tied endings, a field in a slab, charge in r²SCAN's bands or a semimetal's gap on the k-mesh. They aren't statistical, and leave out the method's own error."}, "search": ["the learned potential PET-MAD, with D3's dispersion, relaxed 32 placings of 2 pairs of endings, and has a work of separation of 1.13 J/m² for this one", "BiTi₈O₇ ends, before relaxing and in one cell of its face, in BiTi₂O, O₂ at 2.0 Å, Ti₂O at 2.9 Å", "LaH₂ ends, before relaxing and in one cell of its face, in LaH₂, LaH₂ at 2.0 Å"], "other_endings": ["in the same DFT with BiTi₈O₇ ending in O₂, Ti₂O at 0.9 Å, Ti at 1.4 Å, Ti at 3.0 Å, which ranks 0.01 J/m² behind: contact potential −2.39 eV and work of separation 1.17 J/m², with a bare work function of 4.17 eV for BiTi₈O₇ and La–O nearest across (its joined cell's furthest atom, of H, moved 0.50 Å)", "another pair of endings ties with the first, in this ranking or in the potential's alone, so its values could have come first"], "bonding": "shortest distance across 1.94 Å (H–Ti, the film's atom first); contacts within 1.17 times their covalent radii and 0.7 Å of both atoms' shortest: H–Ti 3.2 per nm² at 1.94–2.01 Å, La–O 1.1 per nm² at 2.69 Å, La–Bi 7.5 per nm² at 3.13–3.70 Å, La–Ti 2.1 per nm² at 3.26–3.59 Å", "structure": {"cell_A": [[3.012, 7.797, 0.0], [-9.036, 7.797, 0.0], [0.0, 0.0, 40.32]], "symbols": "O O Ti Ti O Ti Ti O Ti Ti O O Bi Ti Ti O O O Ti Ti O Ti Ti O Ti Ti O O Bi Ti Ti O O O Ti Ti O Ti Ti O Ti Ti O O Bi Ti Ti O O O Ti Ti O Ti Ti O Ti Ti O O Bi Ti Ti O O O Ti Ti O Ti Ti O Ti Ti O O Bi Ti Ti O O O Ti Ti O Ti Ti O Ti Ti O O Bi Ti Ti O O O Ti Ti O Ti Ti O Ti Ti O O Bi Ti Ti O O O Ti Ti O Ti Ti O Ti Ti O O Bi Ti Ti O La H H La H H La H H La H H La H H La H H La H H La H H La H H La H H La H H La H H La H H La H H La H H La H H La H H La H H La H H La H H La H H La H H La H H La H H", "substrate_atoms": 128, "positions_from_the_learned_potential_A": [[-4.51, 13.19, 6.52], [-4.52, 10.21, 6.52], [-6.02, 14.12, 7.34], [-6.02, 9.28, 7.34], [-7.53, 7.8, 7.43], [-4.52, 11.7, 7.74], [-4.52, 7.8, 9.42], [-4.52, 11.7, 9.77], [-6.02, 13.13, 9.88], [-6.02, 10.28, 9.88], [-4.51, 14.19, 10.79], [-4.51, 9.22, 10.78], [-6.02, 11.7, 12.79], [-4.52, 9.17, 12.79], [-4.52, 14.23, 12.79], [-6.02, 15.6, 12.79], [-4.52, 9.17, 14.8], [-4.52, 14.22, 14.8], [-6.02, 10.26, 15.66], [-6.02, 13.13, 15.66], [-4.52, 11.7, 15.76], [-7.53, 7.8, 16.22], [-4.51, 11.65, 17.74], [-7.56, 7.8, 18.18], [-6.02, 9.23, 18.34], [-6.03, 14.16, 18.24], [-4.52, 10.34, 19.23], [-4.55, 13.06, 19.07], [-6.18, 7.79, 21.06], [-4.5, 13.11, 20.94], [-4.54, 10.39, 21.22], [-6.01, 11.79, 21.31], [-4.51, 5.39, 6.52], [-1.5, 10.21, 6.52], [-6.02, 6.32, 7.34], [-3.01, 9.28, 7.34], [-4.52, 7.8, 7.43], [-4.52, 3.9, 7.74], [-1.51, 7.8, 9.42], [-4.52, 3.91, 9.77], [-6.02, 5.33, 9.88], [-3.01, 10.28, 9.88], [-4.51, 6.39, 10.79], [-1.5, 9.22, 10.78], [-3.01, 11.7, 12.79], [-1.51, 9.17, 12.79], [-4.52, 6.43, 12.79], [-6.02, 7.8, 12.79], [-1.51, 9.17, 14.8], [-4.52, 6.42, 14.8], [-3.01, 10.26, 15.66], [-6.02, 5.33, 15.66], [-1.51, 11.7, 15.76], [-4.52, 7.8, 16.22], [-1.51, 11.67, 17.77], [-4.5, 7.81, 18.2], [-3.01, 9.25, 18.36], [-6.01, 6.38, 18.31], [-1.5, 10.33, 19.23], [-4.49, 5.25, 19.18], [-3.11, 7.77, 21.38], [-4.56, 5.24, 21.09], [-1.51, 10.31, 21.26], [-3.03, 11.73, 21.34], [1.51, 5.39, 6.52], [-7.53, 10.21, 6.52], [0.0, 6.32, 7.34], [0.0, 1.49, 7.34], [1.51, 7.8, 7.43], [-7.53, 11.7, 7.74], [-7.53, 7.8, 9.42], [-7.53, 11.7, 9.77], [0.0, 5.33, 9.88], [0.0, 2.48, 9.88], [1.51, 6.39, 10.79], [-7.53, 9.22, 10.78], [-0.0, 3.9, 12.79], [-7.53, 9.17, 12.79], [1.51, 6.43, 12.79], [-0.0, 7.8, 12.79], [-7.53, 9.17, 14.8], [1.51, 6.42, 14.8], [0.0, 2.47, 15.66], [-0.0, 5.33, 15.66], [-7.53, 11.7, 15.76], [1.51, 7.8, 16.22], [-7.53, 11.69, 17.75], [1.53, 7.81, 18.19], [0.01, 1.44, 18.25], [0.0, 6.38, 18.33], [-7.56, 10.32, 19.17], [1.55, 5.28, 19.15], [-0.12, 0.21, 22.48], [1.53, 5.34, 21.09], [-7.5, 10.41, 21.12], [0.05, 3.92, 21.22], [-1.5, 5.39, 6.52], [-1.5, 2.41, 6.52], [-3.01, 6.32, 7.34], [0.0, 9.28, 7.34], [-1.5, 7.8, 7.43], [-1.5, 3.9, 7.74], [1.51, 7.8, 9.42], [-1.5, 3.91, 9.77], [-3.01, 5.33, 9.88], [0.0, 10.28, 9.88], [-1.5, 6.39, 10.79], [-1.5, 1.42, 10.78], [-3.01, 3.9, 12.79], [-1.51, 1.37, 12.79], [-1.51, 6.43, 12.79], [-3.01, 7.8, 12.79], [-1.51, 1.37, 14.8], [-1.51, 6.42, 14.8], [0.0, 10.26, 15.66], [-3.01, 5.33, 15.66], [-1.51, 3.9, 15.76], [-1.51, 7.8, 16.22], [-1.51, 3.9, 17.74], [-1.53, 7.8, 18.19], [-0.02, 9.23, 18.32], [-3.02, 6.37, 18.3], [-1.47, 2.52, 19.13], [-1.54, 5.26, 19.15], [0.06, 7.79, 21.04], [-1.44, 5.2, 21.07], [-1.47, 2.5, 21.03], [-2.98, 3.9, 21.42], [-4.48, 6.15, 33.59], [-2.54, 7.64, 33.79], [-4.91, 8.55, 33.8], [-6.36, 9.07, 31.87], [-5.85, 6.65, 31.82], [-3.1, 5.65, 31.82], [-4.47, 6.15, 29.84], [-2.42, 7.61, 29.82], [-5.03, 8.59, 29.83], [-6.34, 9.1, 27.87], [-5.85, 6.64, 27.88], [-3.11, 5.65, 27.88], [-4.49, 6.13, 25.88], [-2.46, 7.64, 25.9], [-4.9, 8.57, 25.97], [-6.27, 8.91, 24.09], [-5.85, 6.49, 23.99], [-3.0, 5.66, 24.11], [-2.97, 10.05, 33.59], [-4.05, 3.74, 33.79], [-3.4, 12.45, 33.8], [-4.85, 12.97, 31.87], [-4.35, 10.55, 31.82], [-1.59, 9.55, 31.82], [-2.97, 10.05, 29.84], [-3.93, 3.71, 29.82], [-3.52, 12.49, 29.83], [-4.86, 12.97, 27.8], [-4.27, 10.54, 27.8], [-1.64, 9.57, 27.81], [-2.93, 10.05, 25.78], [-3.97, 3.71, 25.88], [-3.48, 12.41, 25.84], [-4.93, 12.89, 24.0], [-4.46, 10.48, 23.47], [-1.54, 9.98, 23.31], [2.3, 8.1, 33.59], [-7.81, 9.59, 33.79], [-1.15, 2.7, 33.8], [-2.59, 3.23, 31.87], [0.93, 8.6, 31.82], [-8.37, 7.6, 31.82], [2.3, 8.1, 29.84], [-7.69, 9.56, 29.82], [-1.26, 2.75, 29.83], [-2.59, 3.23, 27.87], [0.94, 8.59, 27.85], [-8.42, 7.63, 27.88], [2.29, 8.09, 25.89], [-7.75, 9.58, 25.9], [-1.19, 2.74, 25.89], [-2.56, 3.35, 23.99], [0.08, 8.99, 25.11], [-7.56, 7.1, 25.48], [0.79, 4.2, 33.59], [-6.31, 13.49, 33.79], [0.36, 6.6, 33.8], [-1.09, 7.12, 31.87], [-0.58, 4.7, 31.82], [-6.87, 11.5, 31.82], [0.8, 4.2, 29.84], [-6.19, 13.46, 29.82], [0.25, 6.64, 29.83], [-1.1, 7.11, 27.88], [-0.56, 4.69, 27.85], [-6.88, 11.51, 27.85], [0.79, 4.18, 25.81], [-6.32, 13.42, 25.86], [0.26, 6.59, 25.89], [-1.1, 7.19, 23.97], [-0.64, 4.85, 23.89], [-6.91, 11.33, 23.92]], "relaxed_positions_A": [[-4.51, 13.19, 6.52], [-4.52, 10.21, 6.52], [-6.02, 14.12, 7.34], [-6.02, 9.28, 7.34], [-7.53, 7.8, 7.43], [-4.52, 11.7, 7.74], [-4.52, 7.8, 9.42], [-4.52, 11.7, 9.77], [-6.02, 13.13, 9.88], [-6.02, 10.28, 9.88], [-4.51, 14.19, 10.79], [-4.51, 9.22, 10.78], [-6.02, 11.7, 12.79], [-4.52, 9.17, 12.79], [-4.52, 14.23, 12.79], [-6.02, 15.6, 12.79], [-4.52, 9.17, 14.8], [-4.52, 14.22, 14.8], [-6.02, 10.26, 15.66], [-6.02, 13.13, 15.66], [-4.52, 11.7, 15.76], [-7.53, 7.8, 16.22], [-4.51, 11.63, 17.73], [-7.55, 7.78, 18.22], [-6.02, 9.2, 18.33], [-6.03, 14.15, 18.25], [-4.53, 10.29, 19.19], [-4.56, 13.04, 19.07], [-6.52, 7.61, 21.26], [-4.51, 12.85, 20.95], [-4.6, 10.18, 21.25], [-6.05, 11.6, 21.16], [-4.51, 5.39, 6.52], [-1.5, 10.21, 6.52], [-6.02, 6.32, 7.34], [-3.01, 9.28, 7.34], [-4.52, 7.8, 7.43], [-4.52, 3.9, 7.74], [-1.51, 7.8, 9.42], [-4.52, 3.91, 9.77], [-6.02, 5.33, 9.88], [-3.01, 10.28, 9.88], [-4.51, 6.39, 10.79], [-1.5, 9.22, 10.78], [-3.01, 11.7, 12.79], [-1.51, 9.17, 12.79], [-4.52, 6.43, 12.79], [-6.02, 7.8, 12.79], [-1.51, 9.17, 14.8], [-4.52, 6.42, 14.8], [-3.01, 10.26, 15.66], [-6.02, 5.33, 15.66], [-1.51, 11.7, 15.76], [-4.52, 7.8, 16.22], [-1.51, 11.66, 17.77], [-4.52, 7.78, 18.24], [-3.01, 9.21, 18.36], [-6.02, 6.35, 18.32], [-1.49, 10.29, 19.21], [-4.51, 5.22, 19.2], [-3.13, 7.71, 21.32], [-4.6, 5.15, 21.17], [-1.5, 10.25, 21.31], [-3.06, 11.54, 21.24], [1.51, 5.39, 6.52], [-7.53, 10.21, 6.52], [0.0, 6.32, 7.34], [0.0, 1.49, 7.34], [1.51, 7.8, 7.43], [-7.53, 11.7, 7.74], [-7.53, 7.8, 9.42], [-7.53, 11.7, 9.77], [0.0, 5.33, 9.88], [0.0, 2.48, 9.88], [1.51, 6.39, 10.79], [-7.53, 9.22, 10.78], [0.0, 3.9, 12.79], [-7.53, 9.17, 12.79], [1.51, 6.43, 12.79], [0.0, 7.8, 12.79], [-7.53, 9.17, 14.8], [1.51, 6.42, 14.8], [0.0, 2.47, 15.66], [0.0, 5.33, 15.66], [-7.53, 11.7, 15.76], [1.51, 7.8, 16.22], [-7.54, 11.68, 17.73], [1.54, 7.79, 18.21], [0.01, 1.43, 18.28], [0.0, 6.37, 18.34], [-7.54, 10.3, 19.13], [1.56, 5.26, 19.13], [-0.19, 1.5, 23.29], [1.58, 5.24, 21.07], [-7.55, 10.26, 21.08], [0.09, 3.95, 21.12], [-1.5, 5.39, 6.52], [-1.5, 2.41, 6.52], [-3.01, 6.32, 7.34], [0.0, 9.28, 7.34], [-1.5, 7.8, 7.43], [-1.5, 3.9, 7.74], [1.51, 7.8, 9.42], [-1.5, 3.91, 9.77], [-3.01, 5.33, 9.88], [0.0, 10.28, 9.88], [-1.5, 6.39, 10.79], [-1.5, 1.42, 10.78], [-3.01, 3.9, 12.79], [-1.51, 1.37, 12.79], [-1.51, 6.43, 12.79], [-3.01, 7.8, 12.79], [-1.51, 1.37, 14.8], [-1.51, 6.42, 14.8], [0.0, 10.26, 15.66], [-3.01, 5.33, 15.66], [-1.51, 3.9, 15.76], [-1.51, 7.8, 16.22], [-1.5, 3.92, 17.73], [-1.52, 7.78, 18.22], [-0.01, 9.21, 18.32], [-3.02, 6.35, 18.34], [-1.49, 2.53, 19.11], [-1.53, 5.27, 19.17], [0.4, 7.76, 21.14], [-1.44, 5.25, 21.21], [-1.46, 2.6, 21.03], [-2.99, 3.87, 21.39], [-4.49, 6.34, 33.75], [-2.55, 7.83, 33.96], [-4.92, 8.74, 33.96], [-6.37, 9.26, 32.04], [-5.86, 6.84, 31.99], [-3.11, 5.85, 31.99], [-4.49, 6.34, 30.0], [-2.43, 7.8, 29.99], [-5.04, 8.78, 29.99], [-6.34, 9.3, 28.06], [-5.86, 6.84, 28.06], [-3.11, 5.85, 28.06], [-4.46, 6.33, 26.07], [-2.49, 7.85, 26.04], [-4.84, 8.79, 26.16], [-6.19, 9.27, 24.26], [-5.86, 6.91, 24.29], [-2.93, 5.92, 24.39], [-2.98, 10.24, 33.75], [-4.06, 3.93, 33.96], [-3.42, 12.64, 33.96], [-4.86, 13.16, 32.04], [-4.36, 10.74, 31.99], [-1.61, 9.74, 31.99], [-2.98, 10.24, 30.0], [-3.94, 3.9, 29.99], [-3.53, 12.68, 29.99], [-4.87, 13.14, 27.98], [-4.27, 10.72, 27.97], [-1.65, 9.75, 27.99], [-2.89, 10.27, 26.02], [-3.98, 3.97, 26.05], [-3.49, 12.64, 25.95], [-4.86, 13.5, 24.13], [-4.51, 10.6, 23.22], [-1.48, 9.95, 23.29], [2.29, 8.29, 33.75], [-7.82, 9.78, 33.96], [-1.16, 2.9, 33.96], [-2.6, 3.42, 32.04], [0.91, 8.79, 31.99], [-8.38, 7.8, 31.99], [2.29, 8.29, 30.0], [-7.7, 9.75, 29.99], [-1.27, 2.94, 29.99], [-2.6, 3.46, 28.05], [0.88, 8.8, 28.1], [-8.39, 7.8, 28.09], [2.26, 8.33, 26.21], [-7.71, 9.82, 26.14], [-1.27, 3.01, 26.06], [-2.69, 3.6, 24.04], [-0.34, 9.32, 25.55], [-7.54, 7.44, 25.77], [0.78, 4.39, 33.75], [-6.32, 13.68, 33.96], [0.35, 6.79, 33.96], [-1.1, 7.32, 32.04], [-0.59, 4.89, 31.99], [-6.88, 11.69, 31.99], [0.79, 4.39, 30.0], [-6.2, 13.65, 29.99], [0.23, 6.84, 29.99], [-1.1, 7.28, 28.03], [-0.55, 4.87, 28.0], [-6.93, 11.71, 27.97], [0.82, 4.34, 25.95], [-6.34, 13.68, 26.04], [0.25, 6.77, 25.93], [-1.2, 7.43, 24.03], [-1.16, 5.22, 23.13], [-6.66, 11.78, 24.19]], "largest_force_eV_per_A": 0.053}, "notes_on_the_results": {"warnings": ["The joined cell has rearranged, moving an atom of Bi in BiTi₈O₇ by 2.6 Å and an atom of H in LaH₂ by 2.1 Å, and another search could end elsewhere.", "The crystals have begun to react or mix, and the values include that. These atoms have lost at least half of their shortest bonds to their own crystal, and are bonded to the other: 1 Bi of BiTi₈O₇ (from Ti to La)."]}, "run_times": ["structure search with the learned potential PET-MAD and D3 (200 atoms): 433 s on 16 vCPUs (AMD EPYC).", "r²SCAN+rVV10 relaxation of a slab in our DFT code, 5 runs (72 to 200 atoms): 41 to 869 s each on 16 vCPUs (Intel Xeon).", "r²SCAN+rVV10 single point of a slab in our DFT code, 2 runs (200 atoms): 252 to 452 s each on 60 vCPUs (Intel Xeon).", "r²SCAN+rVV10 single point of a slab in our DFT code, 3 runs (72 to 128 atoms): 29 to 265 s each on 16 vCPUs (Intel Xeon)."]}